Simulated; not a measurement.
{"material": "amorphous Si₅₇Al₄₃ oxynitride with 10% N", "family": "silicate glasses and oxynitrides", "design": {"base": "Al", "second": "Si", "second_percent": 57, "third": null, "third_percent": 0, "fourth": null, "fourth_percent": 0, "nitrogen": 10}, "nominal_atomic_percent": {"Al": 15.93, "N": 6.3, "O": 56.67, "Si": 21.11}, "method": "One cell of this glass, which learned potentials quenched from the melt and DFT then relaxed. One cell's values scatter about the glass's. Springs kept the hot anions from pairing. So fast a quench leaves more disorder than a real glass has, and the composition may really crystallise or unmix. VASP then calculated the cells in r²SCAN+rVV10 at one k-point, without spin. A cell counts as relaxed if no force is over 0.15 eV/Å. A learned potential proposes how the ions follow a strain or a field, and directions in which it slides are pinned. That can leave one cell's modulus a fifth too high. The moduli are Voigt's averages, an upper bound. Neighbours are counted within 1.32 times the cation's usual distance to its three nearest anions, and their means are over the cations. The mean bond length averages each kind of bond's median. The formation energy is from the elements' crystals and molecules, whose runs had their own cutoff and k-meshes, with no correction. The electrons' responses are plain r²SCAN's. The spectrum is of independent electrons on a finer mesh, with the empty bands raised by HSE06's shift. Tauc's line is fitted where α is 30,000 to 200,000 per cm, and no gap is given where it ends well below the cells' lowest transitions. The index is at 633 nm, from ε∞ in a finite field, with that spectrum's dispersion.", "check_against_measurements": {"summary": "Against measurements on dense films and bulk glasses of oxides and oxynitrides, this method's mean error, and its root-mean-square error in a change, were: density 1% low and 5% (45 cases); Young's modulus 18% low and 21% (29 cases); index 1% high and 3% (34 cases); dielectric constant κ 3% low and 37% (76 cases); Tauc gap 13% low and 23% (31 cases, and 1 with no value). Over amorphous materials of all sorts, they were 1% high and 2% for 50 bond lengths, and 1% high and 13% for 53 coordination numbers. No formation energy or thermal conductivity was compared.", "properties": {"density": {"bar": "met", "least_change_taken_as_resolved": "12%"}, "Young's modulus": {"bar": "missed, with an error in a change of 21% (23% among films), against a bar of 11% and 64% for predicting no change", "least_change_taken_as_resolved": "26%"}, "refractive index": {"bar": "missed, with an error in a change of 4.1% among films, against a bar of 3.5% and 19% for predicting no change", "least_change_taken_as_resolved": "7%"}, "dielectric constant κ": {"bar": "missed, with an error in a change of 37% (45% among films), against a bar of 15% and 90% for predicting no change", "least_change_taken_as_resolved": "45%"}, "Tauc gap": {"bar": "missed, with an error in a change of 23%, against a bar of 9% and 39% for predicting no change", "least_change_taken_as_resolved": "26%"}, "mean bond length": {"bar": "missed, with an error in a change of 2.7% among films, against a bar of 2% and 22% for predicting no change", "least_change_taken_as_resolved": "4%"}, "mean coordination number": {"bar": "missed, with an error in a change of 13% (15% among films), against a bar of 10% and 69% for predicting no change", "least_change_taken_as_resolved": "17%"}}}, "atoms_in_the_cell": {"Al": 16, "N": 6, "O": 57, "Si": 21}, "density_g_per_cm3": 2.687, "youngs_modulus_gpa": 101.874, "mean_coordination": 4.054, "mean_bond_length_angstrom": 1.708, "formation_energy_ev_per_atom": -2.846, "static_dielectric_constant": 5.71, "refractive_index": 1.608, "tauc_gap_ev": 6.087, "bulk_modulus_gpa": 65.178, "shear_modulus_gpa": 41.095, "electronic_dielectric_constant": 2.548, "hse06_gap_between_levels_at_gamma_ev": 5.138, "failures": [], "structure_from_the_learned_potential": {"cubic_cell_side_angstrom": 10.793, "positions_angstrom": {"Al": [[8.951, 7.748, 1.449], [8.714, 6.473, 4.59], [6.152, 4.322, 9.907], [7.991, 6.672, 7.922], [3.618, 8.931, 6.684], [5.763, 8.396, 1.422], [0.377, 2.589, 9.925], [9.932, 0.478, 8.421], [10.286, 5.881, 9.9], [6.054, 7.49, 5.672], [4.575, 0.291, 8.022], [9.941, 3.893, 5.899], [8.977, 4.353, 0.788], [1.35, 0.535, 4.256], [9.496, 9.552, 3.256], [4.129, 0.975, 0.4]], "N": [[9.626, 9.492, 1.431], [9.801, 4.007, 9.888], [5.513, 9.178, 10.528], [2.111, 3.243, 9.832], [9.572, 3.628, 2.325], [4.443, 7.3, 6.507]], "O": [[3.253, 10.247, 0.272], [5.718, 0.517, 4.237], [9.028, 7.694, 3.308], [7.13, 2.62, 2.857], [8.344, 1.16, 1.139], [3.794, 9.537, 8.429], [9.048, 4.339, 7.276], [4.416, 4.538, 6.557], [2.211, 8.905, 5.697], [3.366, 2.286, 1.24], [1.172, 4.441, 3.477], [4.786, 3.625, 9.104], [8.169, 10.051, 10.033], [7.514, 5.248, 8.983], [1.126, 6.157, 10.133], [2.906, 5.794, 8.186], [1.409, 7.874, 8.178], [3.118, 4.96, 1.071], [5.779, 1.4, 0.758], [8.66, 1.154, 7.447], [8.916, 2.973, 4.885], [7.209, 8.017, 8.63], [0.748, 3.442, 6.241], [2.881, 2.404, 7.429], [3.959, 1.279, 9.363], [9.383, 6.148, 0.644], [6.33, 9.306, 2.728], [5.448, 5.643, 10.723], [10.245, 9.614, 8.167], [7.437, 2.774, 8.919], [4.163, 10.689, 6.309], [7.398, 7.89, 0.612], [1.014, 7.18, 3.948], [4.52, 7.24, 1.754], [6.267, 0.376, 8.228], [9.753, 6.922, 8.441], [10.221, 5.499, 5.062], [6.406, 9.136, 5.423], [3.191, 7.697, 10.096], [6.214, 2.438, 6.706], [7.312, 3.634, 0.505], [5.345, 4.829, 2.387], [7.879, 5.11, 3.563], [10.553, 8.028, 6.092], [0.946, 3.285, 1.134], [2.236, 5.714, 5.634], [6.056, 6.719, 4.12], [8.28, 10.425, 4.075], [0.326, 9.747, 4.082], [0.608, 1.792, 3.328], [3.025, 0.251, 3.909], [0.415, 1.773, 8.245], [4.119, 2.31, 5.133], [10.167, 0.885, 10.222], [1.237, 0.858, 5.962], [7.751, 6.736, 6.145], [6.071, 4.081, 4.78]], "Si": [[1.058, 5.654, 4.535], [6.174, 5.216, 3.676], [7.152, 1.598, 7.744], [3.431, 2.802, 8.918], [2.2, 6.839, 9.184], [1.353, 2.125, 6.905], [10.692, 8.178, 7.722], [8.377, 3.43, 3.478], [4.553, 5.728, 1.245], [6.712, 10.023, 4.109], [4.24, 0.718, 4.822], [9.117, 10.734, 0.403], [3.905, 9.146, 10.082], [7.06, 8.825, 10.003], [2.532, 3.51, 0.661], [0.378, 3.223, 2.678], [3.522, 5.884, 6.676], [5.162, 3.311, 5.837], [8.547, 3.948, 8.714], [0.903, 8.453, 4.964], [7.057, 2.122, 1.305]]}}, "structure_relaxed_by_dft": {"cubic_cell_side_angstrom": 10.763, "positions_angstrom": {"Al": [[8.922, 7.734, 1.449], [8.698, 6.457, 4.577], [6.131, 4.324, 9.892], [7.966, 6.644, 7.897], [3.606, 8.908, 6.666], [5.741, 8.393, 1.414], [0.382, 2.582, 9.929], [9.922, 0.481, 8.395], [10.252, 5.863, 9.878], [6.046, 7.486, 5.663], [4.548, 0.3, 7.993], [9.918, 3.874, 5.887], [8.938, 4.351, 0.802], [1.335, 0.518, 4.251], [9.479, 9.538, 3.241], [4.101, 0.963, 0.411]], "N": [[9.612, 9.463, 1.422], [9.773, 3.993, 9.875], [5.486, 9.167, 10.492], [2.112, 3.257, 9.797], [9.539, 3.611, 2.327], [4.441, 7.286, 6.503]], "O": [[3.214, 10.211, 0.274], [5.704, 0.534, 4.217], [9.003, 7.681, 3.305], [7.094, 2.608, 2.854], [8.323, 1.161, 1.135], [3.758, 9.521, 8.4], [9.029, 4.33, 7.264], [4.41, 4.521, 6.538], [2.203, 8.877, 5.68], [3.354, 2.29, 1.242], [1.187, 4.411, 3.46], [4.793, 3.616, 9.072], [8.145, 10.034, 9.995], [7.493, 5.228, 8.965], [1.12, 6.123, 10.113], [2.904, 5.746, 8.171], [1.414, 7.827, 8.142], [3.088, 4.966, 1.087], [5.753, 1.374, 0.768], [8.651, 1.149, 7.414], [8.88, 2.957, 4.888], [7.19, 7.995, 8.596], [0.759, 3.434, 6.227], [2.895, 2.369, 7.41], [3.957, 1.277, 9.354], [9.348, 6.138, 0.649], [6.325, 9.301, 2.714], [5.414, 5.647, 10.691], [10.244, 9.588, 8.15], [7.416, 2.75, 8.892], [4.15, 10.666, 6.28], [7.37, 7.88, 0.609], [1.02, 7.15, 3.918], [4.496, 7.246, 1.763], [6.244, 0.356, 8.195], [9.723, 6.902, 8.42], [10.197, 5.472, 5.039], [6.423, 9.126, 5.409], [3.191, 7.66, 10.065], [6.192, 2.416, 6.679], [7.276, 3.626, 0.505], [5.324, 4.828, 2.377], [7.862, 5.105, 3.547], [10.515, 7.992, 6.063], [0.931, 3.249, 1.118], [2.233, 5.699, 5.625], [6.035, 6.715, 4.113], [8.275, 10.44, 4.048], [0.327, 9.715, 4.069], [0.586, 1.771, 3.325], [3.008, 0.245, 3.879], [0.426, 1.776, 8.235], [4.093, 2.317, 5.094], [10.147, 0.887, 10.195], [1.231, 0.84, 5.955], [7.731, 6.706, 6.125], [6.069, 4.068, 4.76]], "Si": [[1.065, 5.627, 4.518], [6.16, 5.214, 3.664], [7.136, 1.577, 7.714], [3.433, 2.8, 8.897], [2.197, 6.797, 9.161], [1.359, 2.113, 6.893], [10.668, 8.146, 7.694], [8.343, 3.415, 3.479], [4.523, 5.735, 1.248], [6.711, 10.02, 4.095], [4.221, 0.721, 4.796], [9.099, 10.703, 0.401], [3.878, 9.12, 10.048], [7.031, 8.814, 9.963], [2.518, 3.513, 0.658], [0.37, 3.202, 2.668], [3.524, 5.87, 6.662], [5.149, 3.299, 5.809], [8.528, 3.923, 8.7], [0.903, 8.419, 4.939], [7.028, 2.109, 1.304]]}}, "run_times": ["melt and quench on the learned potential PET-MAD-S 1.6 (with VASP's single points, to correct its pressure), 6 runs (100 to 105 atoms): 2,921 to 9,034 s each on 4 vCPUs (AMD EPYC, Intel Xeon).", "r²SCAN+rVV10 relaxation in VASP, 6 runs (100 to 105 atoms): 191 to 633 s each on 16 vCPUs (AMD EPYC, Intel Xeon).", "r²SCAN response to a field in VASP, 4 runs (100 to 105 atoms): 452 to 1,020 s each on 16 vCPUs (AMD EPYC, Intel Xeon).", "r²SCAN+rVV10 force constants in VASP, 4 runs (100 to 105 atoms): 398 to 772 s each on 16 vCPUs (AMD EPYC, Intel Xeon).", "r²SCAN+rVV10 elastic constants in VASP, 6 runs (100 to 105 atoms): 621 to 1,071 s each on 16 vCPUs (AMD EPYC, Intel Xeon).", "HSE06 levels in VASP, 4 runs (100 to 105 atoms): 86 to 143 s each on 16 vCPUs (AMD EPYC, Intel Xeon).", "r²SCAN optical spectrum in VASP, 4 runs (100 to 105 atoms): 344 to 538 s each on 16 vCPUs (AMD EPYC, Intel Xeon)."]}